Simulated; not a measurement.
{"formula": "Pd7Pt2", "space_group": "P-31m", "property": "relaxed structure and formation energy", "method": {"name": "r²SCAN", "program": "dft", "known_error": "On alloys and other crystals with few anions or none in our tests, it missed measured formation enthalpies by 0.05 eV per atom and volumes by 1.5% on average. Its competing phases and elements may have used any of our builds. Put on one zero, their energies agreed within 0.13 meV per atom in nine of ten, but about one magnetic run in fifty ended in another state."}, "notes": ["A learned potential took the relaxation's first steps, and DFT finished it. No distortion of lower symmetry was looked for, except any that an order of spins or orbitals brings, so the crystal may be unstable against one.", "The values with spin–orbit coupling rest on a further run, with no atom moved and the spins started along c. All the others leave it out.", "The hull is built from a list of measured and predicted phases of these elements, in the same method. Most of those were relaxed by a learned potential and then loosely by DFT, which in a few left the potential's cell as it was.", "In our tests the cohesive energies of 22 transition metals missed by 0.4 eV per atom on average, and a compound carries its elements' errors in proportion.", "The states at the Fermi level are averaged over about 0.1 eV.", "A label such as Pd1 counts that element's sites, in the structure's order.", "The formation energy is relative to fcc Pd (ferromagnetic in r²SCAN, unlike the real metal; the moments lower that metal by about 10 meV per Pd atom) and fcc Pt.", "Our list of phases has no other structure of this formula, so none was compared.", "The magnetic orders were compared without spin–orbit coupling, which is strong on Pt, and can change which is lowest."], "caution": "Some of these results are doubtful; see the notes after them.", "structure": {"cell": {"a": 4.792, "c": 6.803}, "sites": [["Pd", "1a", 0, 0, 0], ["Pd", "6k", 0.3338, 0, 0.3342], ["Pt", "2c", "1/3", "2/3", 0]], "relaxed_in": "r²SCAN", "before_relaxation": {"source": "a calculated one from the Alexandria database", "space_group": "P-31m", "cell": {"a": 4.834, "c": 6.846}, "sites": [["Pd", "1a", 0, 0, 0], ["Pd", "6k", 0.3336, 0, 0.334], ["Pt", "2c", "1/3", "2/3", 0]]}}, "values": {"formation_energy_eV_per_atom": -0.017, "energy_above_hull_meV_per_atom": 7, "cohesive_energy_eV_per_atom": 4.47, "band_gap_eV": 0.0, "states_at_fermi_level_per_eV_per_atom": 1.48, "unenhanced_sommerfeld_coefficient_mJ_per_K2_per_mol_of_atoms": 3.49, "density_g_per_cm3": 13.93, "volume_Å3_per_atom": 15.03, "magnetic_order": "ferromagnetic", "kind_of_order_is_decided_in_this_method": true, "net_moment_μB_per_formula_unit": 3.6, "formation_energy_with_spin_orbit_eV_per_atom": -0.021, "band_gap_with_spin_orbit_eV": 0.0, "states_at_fermi_level_with_spin_orbit_per_eV_per_atom": 1.72, "dimensions_of_bonding": 3, "is_polar": false, "nearest_neighbours_Å": {"Pd–Pd": 2.76, "Pd–Pt": 2.77}, "neighbours": {"Pd1": "6 Pt at 2.77 Å and 6 Pd at 2.78 Å [cuboctahedron]", "Pd2": "10 Pd (5 at 2.76, 4 at 2.77 and 1 at 2.78 Å) and 2 Pt at 2.78 Å [cuboctahedron]", "Pt": "9 Pd (3 at 2.77 and 6 at 2.78 Å) and 3 Pt at 2.77 Å [cuboctahedron]"}, "lowest_mixture_of_other_formulas": [{"formula": "Pd3Pt", "space_group": "Cmmm", "share_of_atoms": 0.778, "formation_energy_eV_per_atom": -0.026, "structure_is_by_analogy": true}, {"formula": "Pd7Pt", "space_group": "Fm-3m", "share_of_atoms": 0.222, "formation_energy_eV_per_atom": -0.015, "structure_is_from": "Alexandria"}], "energy_above_that_mixture_meV_per_atom": 7}, "notes_on_the_results": {"notes": ["The relaxed crystal is itself among the listed phases, one from Alexandria.", "DFT often gives a metal weak moments that the real one lacks, so this one's may not be real.", "Spin–orbit coupling's change in the states at the Fermi level is so large that it may come from a sharp peak in the density of states, and is then unreliable.", "Spin–orbit coupling takes its largest spin moment from 0.42 to 0.24 μB."]}, "run_times": {"relaxation_and_ground_state": ["The learned potential PET-MAD, first guess at the structure, which DFT may not use (9 atoms): 13 s on 4 vCPUs (AMD EPYC).", "r²SCAN single point, 8 runs (9 atoms): from 10 s (81 k-points, spin-polarised) to 44 s (384 k-points, spin-polarised, light settings) on 4 vCPUs (AMD EPYC), summing to 2.7 min.", "r²SCAN single point, 7 runs (spin-polarised): from 10 s (18 atoms, 192 k-points, light settings) to 35 s (9 atoms, 384 k-points, light settings) on 16 vCPUs (AMD EPYC), summing to 1.9 min.", "r²SCAN relaxation, 2 runs (9 atoms, 5 steps): 12 s (648 k-points) and 15 s (294 k-points, spin-polarised) on 16 vCPUs (AMD EPYC).", "r²SCAN single point with band energies (9 atoms, 648 k-points, bands at 185 k-points, spin-polarised): 22 s on 16 vCPUs (AMD EPYC).", "r²SCAN single point with density of states (9 atoms, 180 k-points, 1,440-point k-mesh for the density of states, spin-polarised): 17 s on 16 vCPUs (AMD EPYC).", "r²SCAN+SOC single point with density of states (9 atoms, 180 k-points, 1,440-point k-mesh for the density of states): 41 s on 16 vCPUs (AMD EPYC).", "Together these used 70 vCPU-minutes."]}}